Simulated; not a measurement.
{"formula": "GeSe", "space_group": "Pnma", "property": "relaxed structure and ground state", "method": {"name": "optB86b-vdW", "program": "VASP 6.6.1", "in_general": "The crystal is relaxed with density functional theory in VASP, a plane-wave PAW code, using optB86b-vdW, a nonlocal van der Waals functional, with spin. DFT starts from a learned potential's guess (PET-MAD or PET-OMat) where that lies near the starting structure, and from the starting structure too where the guess goes far. A few collinear magnetic orders are tried wherever a moment survives, and the relaxation keeps the starting symmetry unless such an order lowers it. All this is at 0 K, for perfectly ordered crystals, without zero-point energy, spin–orbit coupling or a Hubbard U. VASP gives the energies, forces and stresses, and our own optimiser moves the atoms and the cell, with the stress corrected for the finite cutoff."}, "structure": {"cell": {"a": 10.928, "b": 3.877, "c": 4.392}, "sites": [["Ge", "4c", 0.1219, 0.25, 0.1111], ["Se", "4c", 0.3545, 0.25, 1.003]], "relaxed_in": "optB86b-vdW", "starting_structure": "a measured one from the Crystallography Open Database", "before_relaxation": {"space_group": "Pnma", "cell": {"a": 10.79, "b": 3.82, "c": 4.38}, "sites": [["Ge", "4c", 0.121, 0.25, 0.106], ["Se", "4c", 0.352, 0.25, 0.997]]}}, "values": {"volume_Å3_per_atom": 23.26, "density_g_per_cm3": 5.41, "formation_energy_eV_per_atom": -0.246, "band_gap_eV": 0.63, "least_direct_gap_eV": 0.86, "magnetic_order": "none"}, "measured": ["Measured at an unlisted temperature: a = 10.790 Å, b = 3.820 Å and c = 4.380 Å (Okazaki, Journal of the Physical Society of Japan 13, 1151, 1958; COD 1528768). The relaxed volume is 3.1% larger. In the measured cell, the relaxed fractional coordinates put every atom within 0.04 Å of its measured place."], "notes_on_the_results": {"notes": ["Relaxed GeSe: space group Pnma, 8 atoms in the primitive cell, 23.26 Å³ per atom, 5.41 g/cm³", "Neighbours: Ge has 3 Se (1 at 2.59 and 2 at 2.61 Å) [GeSe₃ trigonal pyramid]. Se has 3 Ge (1 at 2.59 and 2 at 2.61 Å). The shortest Ge–Ge distance is 3.44 Å.", "The strongest bonds, judged by their lengths, form layers, and the shortest contact between those is Ge–Se at 3.38 Å.", "Formation energy: −0.246 eV per atom, from Ge (space group Fd-3m) and trigonal Se (space group P3_121).", "Magnetism: no moments survive from a start with parallel spins.", "Band gap (optB86b-vdW): 0.63 eV, indirect, from a point near k = (0, 0, 0.35) to a point near k = (0, 0, 0.05). The least direct gap is 0.86 eV, at a point near k = (0, 0, 0.05). Here k is in the reciprocal axes of the conventional cell."]}, "run_times": {"this_calculation": ["VASP, optB86b-vdW single point (8 atoms, 24 k-points, spin-polarised, light settings): 29 s on 16 vCPUs (AMD EPYC).", "The learned potential PET-OMat, finite-difference Hessian to precondition DFT's relaxation, 2 runs (8 atoms): 13 s each on 4 vCPUs (Intel Xeon).", "VASP, optB86b-vdW relaxation, 2 runs (8 atoms): 1.7 min (100 k-points, 3 steps) and 2.6 min (60 k-points, 6 steps) on 16 vCPUs.", "VASP, optB86b-vdW single point with band energies (8 atoms, 100 k-points, bands at 200 k-points): 2.8 min on 16 vCPUs (AMD EPYC).", "Together these used 2.0 vCPU-hours."]}}